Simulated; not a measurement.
{"formula": "Sc4Mn3Al16", "space_group": "P4/mmm", "property": "altermagnetism and spin splitting", "method": {"name": "r²SCAN", "program": "dft", "known_error": "Its classing of a given order agreed with a second analysis for all 137 antiferromagnets in our tests, so it is as sure as the calculated order and structure."}, "notes": ["The remaining notes are on the crystal's structure and ground state.", "r²SCAN can give a metal moments that are too large, or that the real one lacks, and can choose the wrong order."], "caution": "The crystal's structure or ground state is in some doubt; see the notes after the results.", "structure": {"cell": {"a": 5.95, "c": 11.059}, "sites": [["Sc", "4i", 0, 0.5, 0.1843], ["Mn", "1a", 0, 0, 0], ["Mn", "2e", 0, 0.5, 0.5], ["Al", "2g", 0, 0, 0.2135], ["Al", "2h", 0.5, 0.5, 0.1918], ["Al", "4j", 0.2795, 0.2795, 0], ["Al", "8r", 0.2521, 0.2521, 0.3731]], "relaxed_in": "r²SCAN", "starting_structure": "a calculated one from the Alexandria database"}, "values": {"is_altermagnet": false, "largest_spin_moment_within_a_sphere_μB": 2.66}, "ground_state": {"method": "r²SCAN", "program": "dft", "energy_above_hull_meV_per_atom": 101, "magnetic_order": "antiferromagnetic"}, "notes_on_the_results": {"notes": ["In the calculated order, spins are parallel out to 5.95 Å, and opposed in half of the Mn1–Mn2 pairs at 6.28 Å and in none of the Mn1–Mn1 pairs at 8.41 Å. An element's sites are numbered as they come in the structure. The real crystal's pattern can be another.", "It isn't an altermagnet, since a translation takes one spin's atoms to the other's, which makes the two spins' bands the same at every k-point. None of the orders that were searched is one.", "The remaining notes are on the crystal's structure and ground state.", "In its magnetic order, a distortion shifts atoms by up to 0.02 Å, which is averaged out in the structure that is given."]}}